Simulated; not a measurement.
{"formula": "NaCmPo2", "space_group": "R-3m", "property": "Bader charges", "method": {"name": "r²SCAN+rVV10, with Bader's analysis of the density", "program": "our DFT code", "known_error": "In our tests on over 100 crystals, our DFT code's and VASP's mean charges of an element differed by 0.01 e in the median, and by about 0.3 e at most, in perchlorates, where our DFT code's match a calculation with all the electrons."}, "notes": ["A Bader charge is not an oxidation state: in a salt it's usually smaller, and in an alloy it also counts how the atoms share the space.", "Our own script averages the atoms' charges, and gives any maximum of the density on a bond between two like atoms of a non-metal or metalloid to those atoms.", "The values leave out spin–orbit coupling.", "The remaining notes are on the crystal's structure and ground state.", "Nearly all the compounds of Cm and Po from which the hull is built are copies of like elements' compounds, so a missing competing phase is likelier than usual.", "The ground state's two gaps alone don't show whether spin–orbit coupling has inverted the bands.", "Without spin–orbit coupling, the gap in r²SCAN+rVV10 of a compound of Pb, Bi or Po can be far wider than the real one, as it is in PbTe and Bi₂Te₃.", "With spin–orbit coupling a gap in r²SCAN+rVV10 is usually too narrow, unless the bands are inverted, so it needn't be nearer the real one than the gap without.", "r²SCAN+rVV10 can choose the wrong magnetic order, or give one to a crystal that really has none."], "values": {"mean_charges_e": {"Na": 0.85, "Cm": 1.58, "Po": -1.21}, "mean_basin_volumes_Å3": {"Na": 10.4, "Cm": 23.2, "Po": 52.0}}, "structure": {"cell": {"a": 4.569, "c": 22.848}, "sites": [["Na", "3a", 0, 0, 0], ["Cm", "3b", 0, 0, 0.5], ["Po", "6c", 0, 0, 0.2474]], "relaxed_in": "r²SCAN+rVV10", "starting_structure": "a guess, made by putting other elements into another crystal's structure, with its cell estimated from like compounds, by learned potentials and a fit to DFT's volumes"}, "ground_state": {"method": "r²SCAN+rVV10", "program": "our DFT code", "energy_above_hull_meV_per_atom": 0, "magnetic_order": "antiferromagnetic"}, "run_times": {"this_property": ["Our DFT code, r²SCAN+rVV10 single point with Bader charges (8 atoms, 128 k-points, spin-polarised): 17 s on 16 vCPUs (Intel Xeon)."]}}